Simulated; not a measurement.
{"formula": "RbNaInBr3", "space_group": "P2_1/m", "property": "effective masses", "method": {"name": "r²SCAN+rVV10 without spin–orbit coupling or phonons, as the bare bands' conductivity masses, averaged over each edge's carriers at 300 K", "program": "The DFT code and BoltzTraP2 26.3.1", "known_error": "We have no test on bands as narrow as its holes', whose masses depend strongly on the functional, and whose real carriers often hop as small polarons, while in our tests the electrons' masses of 12 semiconductors were 8% off HSE06's."}, "notes": ["A carrier's mass is the harmonic mean over directions.", "The distance to the next band is the least at one k-point, among the states within 0.1 eV of the edge.", "A density-of-states mass gives the effective density of states at 300 K, and can lie under the conductivity mass where a band isn't parabolic.", "Spin–orbit coupling on its heavy atoms can change the masses markedly.", "Values are capped at 50 mₑ. A heavier mass is only rough, and the interpolation's noise can make it far too light.", "Coordinates of k are in the reciprocal axes of the conventional cell.", "The remaining notes are on the crystal's structure and ground state.", "The gap of a halide in r²SCAN+rVV10 is typically 25 to 35% too narrow, by our tests."], "values": {"electron_mass_mₑ": 1.0, "electron_masses_by_direction_mₑ": {"along b": 0.62, "at 4° from the normal to the bc plane": 1.1, "at 4° from c": 2.5}, "electron_density_of_states_mass_mₑ": 1.3, "effective_density_of_conduction_states_at_300_K_per_cm3": 3.6e+19, "conduction_bottom_at": "zone-boundary point k = (0.5, 0, −0.5)", "distance_to_the_next_conduction_band_eV": 0.22, "hole_mass_mₑ": 13, "hole_masses_by_direction_mₑ": {"along b": 6.2, "at 5° from the normal to the bc plane": 19, "at 5° from c": "over 50"}, "hole_density_of_states_mass_mₑ": 11, "effective_density_of_valence_states_at_300_K_per_cm3": 9.4e+20, "valence_top_at": "Γ", "distance_to_the_next_valence_band_eV": 0.26}, "structure": {"cell": {"a": 9.564, "b": 4.521, "c": 10.558, "beta": 95.07}, "sites": [["Rb", "2e", 0.1466, 0.25, 0.1868], ["Na", "2e", 0.1359, 0.25, 0.596], ["In", "2e", 0.626, 0.25, 0.1696], ["Br", "2e", 0.1295, 0.25, 0.8618], ["Br", "2e", 0.6101, 0.25, 0.8956], ["Br", "2e", 0.8311, 0.25, 0.5565]], "relaxed_in": "r²SCAN+rVV10", "starting_structure": "a calculated one from the Alexandria database"}, "ground_state": {"method": "r²SCAN+rVV10", "program": "dft", "energy_above_hull_meV_per_atom": 87, "magnetic_order": "none"}, "notes_on_the_results": {"notes": ["Holes, whose edge lies at Γ: 6.24 mₑ along b, 19.2 at 5° from the normal to the bc plane and 70 at 5° from c, with a harmonic mean of 13.2. Their density-of-states mass, with all bands and valleys, is 11.2 mₑ. At the edge's own wavevector, the next band lies 0.80 eV lower. Among the states within 0.1 eV of the edge, that vertical distance falls to about 0.26 eV."]}, "run_times": {"this_property": ["r²SCAN+rVV10 single point with band energies, 5 runs (12 atoms, 24 k-points): from 7 s (bands at 39 k-points) to 27 s (bands at 320 k-points) on 16 vCPUs, summing to 75 s.", "r²SCAN+rVV10 single point with band energies (12 atoms, 24 k-points, bands at 5 k-points): 16 s on 4 vCPUs (Intel Xeon).", "BoltzTraP2, band interpolation and Boltzmann transport (12 atoms, 5 bands, 538 irreducible k-points): 17 s on 4 vCPUs (AMD EPYC).", "Together these used 22 vCPU-minutes."]}}